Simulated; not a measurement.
{"formula": "CoMnO4", "space_group": "Pmc2_1", "property": "infrared spectrum", "method": {"name": "r²SCAN+U+rVV10 (U = 2.3 eV on Co and 1.7 eV on Mn), from the harmonic vibrations at Γ and the Born charges, with those charges from Berry phases, and with the electronic permittivity in HSE06", "program": "dft", "known_error": "In our tests of r²SCAN on 200 measured infrared and Raman lines of 41 crystals, half of the frequencies were within 1.6% and nine in ten within 7%, soft ones worst, but no intensity was compared with a measurement; none of those tests was on a magnet."}, "notes": ["In our tests HSE06's electronic permittivity was 5% below the measured one in MnO, and 7 to 25% below PBEsol+U's in four oxides.", "By symmetry, the optical modes are 6A2, seen in Raman spectra alone; and 11A1 + 5B1 + 11B2, seen in both Raman and infrared spectra.", "Only a few kinds of bond are examined in naming a mode's motion, so it may also stretch others.", "The lines are at their harmonic, transverse frequencies. Stability away from Γ wasn't calculated. Intensities are areas, averaged over directions and for a mole of the formula as it's written. A relative one has the largest as 100, and is null where symmetry forbids the line. Brackets give the direction of the field that is absorbed. Only the main shares of the kinetic energy are given.", "The remaining notes are on the crystal's structure and ground state.", "In our tests on oxides, the gap in r²SCAN with a U missed measured ones by 0.5 eV on average, and was about as often too wide as too narrow.", "r²SCAN+U+rVV10 can choose the wrong magnetic order, or give one to a crystal that really has none."], "caution": "Some of these results are doubtful; see the notes after them.", "values": {"infrared_active_lines": 27, "strongest_line_cm-1": 519, "its_intensity_km_per_mol": 1832, "total_intensity_km_per_mol": 5493, "highest_polar_longitudinal_frequency_cm-1": 724, "lines": [{"frequency_cm-1": 38, "symmetry": "A1 (∥ c)", "relative_intensity": 0, "raman_active": true, "kinetic_energy": "O 35%, Co 34%, Mn 31%"}, {"frequency_cm-1": 40, "symmetry": "A2", "relative_intensity": null, "raman_active": true, "kinetic_energy": "O 35%, Co 33%, Mn 32%"}, {"frequency_cm-1": 78, "symmetry": "B2 (∥ b)", "relative_intensity": 0, "raman_active": true, "kinetic_energy": "O 35%, Co 34%, Mn 32%"}, {"frequency_cm-1": 201, "symmetry": "B2 (∥ b)", "relative_intensity": 0, "raman_active": true, "kinetic_energy": "Co 41%, Mn 40%, O 20%"}, {"frequency_cm-1": 209, "symmetry": "A1 (∥ c)", "relative_intensity": 0, "raman_active": true, "kinetic_energy": "Co 41%, Mn 41%, O 18%"}, {"frequency_cm-1": 279, "symmetry": "A2", "relative_intensity": null, "raman_active": true, "kinetic_energy": "Mn 50%, Co 36%"}, {"frequency_cm-1": 280, "symmetry": "B1 (∥ a)", "relative_intensity": 4, "raman_active": true, "kinetic_energy": "Mn 51%, Co 35%"}, {"frequency_cm-1": 407, "symmetry": "B2 (∥ b)", "relative_intensity": 7, "raman_active": true, "kinetic_energy": "Mn 44%, Co 28%, O 28%"}, {"frequency_cm-1": 409, "symmetry": "A1 (∥ c)", "relative_intensity": 0, "raman_active": true, "kinetic_energy": "Mn 44%, Co 28%, O 28%"}, {"frequency_cm-1": 423, "symmetry": "B1 (∥ a)", "relative_intensity": 0, "raman_active": true, "kinetic_energy": "O 100%", "motion": "stretches Co–O"}, {"frequency_cm-1": 427, "symmetry": "A2", "relative_intensity": null, "raman_active": true, "kinetic_energy": "O 100%", "motion": "stretches Co–O"}, {"frequency_cm-1": 453, "symmetry": "A1 (∥ c)", "relative_intensity": 0, "raman_active": true, "kinetic_energy": "O 100%"}, {"frequency_cm-1": 462, "symmetry": "B2 (∥ b)", "relative_intensity": 0, "raman_active": true, "kinetic_energy": "O 100%"}, {"frequency_cm-1": 497, "symmetry": "A2", "relative_intensity": null, "raman_active": true, "kinetic_energy": "O 85%, Mn 15%", "motion": "stretches Mn–O"}, {"frequency_cm-1": 503, "symmetry": "B1 (∥ a)", "relative_intensity": 48, "raman_active": true, "kinetic_energy": "O 83%, Mn 17%", "motion": "stretches Mn–O"}, {"frequency_cm-1": 519, "symmetry": "B2 (∥ b)", "relative_intensity": 100, "raman_active": true, "kinetic_energy": "O 72%, Mn 17%", "motion": "stretches Co–O and Mn–O"}, {"frequency_cm-1": 523, "symmetry": "A2", "relative_intensity": null, "raman_active": true, "kinetic_energy": "O 100%", "motion": "stretches Mn–O"}, {"frequency_cm-1": 524, "symmetry": "A1 (∥ c)", "relative_intensity": 0, "raman_active": true, "kinetic_energy": "O 73%, Mn 17%", "motion": "stretches Co–O and Mn–O"}, {"frequency_cm-1": 525, "symmetry": "B1 (∥ a)", "relative_intensity": 0, "raman_active": true, "kinetic_energy": "O 100%", "motion": "stretches Mn–O"}, {"frequency_cm-1": 528, "symmetry": "A1 (∥ c)", "relative_intensity": 0, "raman_active": true, "kinetic_energy": "O 100%", "motion": "stretches Mn–O"}, {"frequency_cm-1": 531, "symmetry": "B2 (∥ b)", "relative_intensity": 0, "raman_active": true, "kinetic_energy": "O 100%", "motion": "stretches Mn–O"}, {"frequency_cm-1": 545, "symmetry": "B1 (∥ a)", "relative_intensity": 90, "raman_active": true, "kinetic_energy": "O 68%, Co 31%", "motion": "stretches Co–O"}, {"frequency_cm-1": 545, "symmetry": "A2", "relative_intensity": null, "raman_active": true, "kinetic_energy": "O 66%, Co 31%", "motion": "stretches Co–O"}, {"frequency_cm-1": 561, "symmetry": "B2 (∥ b)", "relative_intensity": 42, "raman_active": true, "kinetic_energy": "O 81%, Co 17%", "motion": "stretches Mn–O"}, {"frequency_cm-1": 564, "symmetry": "A1 (∥ c)", "relative_intensity": 0, "raman_active": true, "kinetic_energy": "O 81%, Co 18%", "motion": "stretches Mn–O and Co–O"}, {"frequency_cm-1": 572, "symmetry": "B2 (∥ b)", "relative_intensity": 0, "raman_active": true, "kinetic_energy": "O 100%", "motion": "stretches Co–O"}, {"frequency_cm-1": 582, "symmetry": "A1 (∥ c)", "relative_intensity": 0, "raman_active": true, "kinetic_energy": "O 100%", "motion": "stretches Co–O"}, {"frequency_cm-1": 597, "symmetry": "A1 (∥ c)", "relative_intensity": 5, "raman_active": true, "kinetic_energy": "O 66%, Co 18%, Mn 16%"}, {"frequency_cm-1": 610, "symmetry": "B2 (∥ b)", "relative_intensity": 0, "raman_active": true, "kinetic_energy": "O 70%, Co 20%", "motion": "stretches Co–O and Mn–O"}, {"frequency_cm-1": 618, "symmetry": "A1 (∥ c)", "relative_intensity": 0, "raman_active": true, "kinetic_energy": "O 96%", "motion": "stretches Mn–O"}, {"frequency_cm-1": 621, "symmetry": "B2 (∥ b)", "relative_intensity": 0, "raman_active": true, "kinetic_energy": "O 96%", "motion": "stretches Mn–O"}, {"frequency_cm-1": 630, "symmetry": "A1 (∥ c)", "relative_intensity": 0, "raman_active": true, "kinetic_energy": "O 68%, Co 16%, Mn 16%", "motion": "stretches Co–O and Mn–O"}, {"frequency_cm-1": 636, "symmetry": "B2 (∥ b)", "relative_intensity": 0, "raman_active": true, "kinetic_energy": "O 65%, Mn 22%", "motion": "stretches Mn–O and Co–O"}]}, "structure": {"cell": {"a": 2.845, "b": 4.896, "c": 8.76}, "sites": [["Co", "2a", 0, 0.1686, 0], ["Mn", "2b", 0.5, 0.3313, 0.5002], ["O", "2a", 0, 0.162, 0.3923], ["O", "2a", 0, 0.4992, 0.1081], ["O", "2b", 0.5, 0.0054, 0.107], ["O", "2b", 0.5, 0.3321, 0.8929]], "relaxed_in": "r²SCAN+U+rVV10 (U = 2.3 eV on Co and 1.7 eV on Mn)", "starting_structure": "a calculated one from the Materials Project"}, "ground_state": {"method": "r²SCAN+U+rVV10", "program": "dft", "energy_above_hull_meV_per_atom": 145, "magnetic_order": "ferromagnetic"}, "notes_on_the_results": {"notes": ["The second strongest line, at 545 cm⁻¹, is 90% as strong as the strongest, so a small error could make them change places.", "The Born charges, as means over directions and each element's atoms, are 3.40 for Co, 4.38 for Mn and −1.94 for O. A line's dipole needn't follow from the mean Born charges, since their principal values run from 1.00 to 4.85 for Co, from 1.20 to 6.30 for Mn and from −2.88 to −0.48 for O.", "The remaining notes are on the crystal's structure and ground state.", "The crystal's relaxation moved far from the starting structure.", "The crystal's relaxation began in space group P2_1 with 12 atoms in the primitive cell, and ended within 0.03 Å of the higher symmetry of space group Pmc2_1.", "Another structure of this formula, one from the Materials Project in space group Cmmm, lies 53 meV per atom below the crystal."]}, "run_times": {"this_property": ["r²SCAN+U+rVV10 finite-difference Γ-point phonons with their ground state (12 atoms, 112 k-points, spin-polarised): 4.6 min on 16 vCPUs (AMD EPYC).", "r²SCAN+U+rVV10 single point with Berry-phase polarisation, 25 runs (12 atoms, 240 k-points, spin-polarised): 12 to 33 s each on 16 vCPUs (AMD EPYC), summing to 8.8 min.", "HSE06 single point (12 atoms, 36 k-points, spin-polarised): 2.7 min on 16 vCPUs (AMD EPYC).", "HSE06 DFPT permittivity and Born charges with their ground state (12 atoms, 36 k-points, further k-points of its own for the field's response, spin-polarised): 3.0 min on 16 vCPUs (AMD EPYC).", "Together these used 5.1 vCPU-hours."]}}